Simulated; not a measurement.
{"material": "amorphous Sb₂₇Ge₈Se₅₇Te₈", "nominal_atomic_percent": {"Ge": 8.0, "Sb": 27.0, "Se": 57.0, "Te": 8.0}, "how_its_cells_were_made": "A learned potential (a NEP) cooled 6 melts of about 100 atoms (starting temperature 1200 K) at 0.7 K/ps, under 0.3 GPa, and another, PET-MAD, annealed them. VASP, in r²SCAN+rVV10 without spin, then relaxed each glass's atoms and volume at 0 K. The melts were cooled under a load, which was chosen to bring six trial glasses near their measured densities. So fast a quench leaves more disorder than a real glass has, and the composition may really crystallise or unmix.", "cell": "Number 3 of 6. One cell's values scatter about the glass's.", "atoms_in_the_cell": {"Ge": 8, "Sb": 26, "Se": 56, "Te": 8}, "structure": {"method": "A learned potential's quench, last relaxed in r²SCAN+rVV10 by our DFT code.", "cubic_cell_side_angstrom": 14.494, "positions_angstrom": {"Ge": [[12.98, 0.2, 10.61], [6.92, 13.86, 3.25], [10.19, 13.26, 11.92], [0.32, 3.89, 5.64], [8.0, 0.05, 14.46], [11.34, 4.35, 4.35], [4.21, 12.52, 9.49], [14.42, 12.12, 1.94]], "Sb": [[0.3, 4.65, 12.37], [4.8, 7.54, 11.38], [8.99, 3.2, 14.41], [4.86, 3.0, 7.5], [7.61, 9.26, 4.5], [4.1, 6.7, 7.48], [11.8, 10.5, 13.83], [10.86, 8.05, 6.4], [9.82, 12.56, 5.29], [5.1, 6.34, 3.69], [2.16, 10.92, 4.78], [13.7, 5.01, 1.41], [1.03, 10.42, 8.38], [8.38, 5.47, 9.58], [13.16, 12.26, 5.44], [10.62, 7.4, 2.36], [4.68, 11.62, 13.01], [1.19, 0.64, 3.46], [5.98, 13.28, 6.65], [1.08, 0.08, 13.18], [0.74, 3.13, 8.91], [2.86, 3.68, 2.27], [10.25, 6.2, 12.67], [5.4, 0.94, 10.72], [6.85, 7.95, 0.3], [4.0, 9.84, 2.01]], "Se": [[1.11, 12.97, 6.02], [7.88, 1.57, 12.66], [12.65, 4.02, 13.68], [6.41, 9.28, 12.38], [1.69, 2.43, 12.1], [1.47, 8.93, 6.33], [9.6, 1.11, 1.33], [3.44, 0.26, 9.05], [7.24, 1.22, 4.72], [9.44, 14.29, 9.92], [3.61, 14.21, 13.1], [11.84, 0.29, 12.72], [4.38, 11.35, 7.45], [9.42, 8.53, 0.1], [1.49, 5.24, 4.1], [9.9, 4.04, 11.11], [3.64, 1.66, 3.7], [10.49, 9.56, 4.08], [12.75, 2.29, 9.56], [13.02, 10.68, 7.89], [14.15, 11.59, 14.11], [3.56, 4.59, 9.16], [3.93, 7.31, 1.51], [3.11, 11.06, 10.99], [2.85, 10.28, 14.24], [6.89, 2.32, 8.95], [4.93, 8.47, 5.19], [2.06, 13.17, 1.95], [5.19, 12.62, 4.27], [12.97, 2.67, 4.71], [8.83, 12.51, 2.92], [6.03, 5.16, 6.55], [5.67, 8.11, 9.02], [6.39, 12.96, 10.24], [12.41, 0.01, 6.87], [7.95, 11.54, 6.77], [11.2, 11.15, 11.35], [14.28, 5.16, 7.55], [6.49, 10.28, 1.42], [7.59, 6.92, 3.06], [0.5, 13.55, 10.8], [1.49, 2.07, 6.62], [12.92, 13.65, 2.91], [0.06, 10.19, 3.34], [0.82, 2.32, 1.4], [1.38, 5.69, 14.45], [10.78, 4.37, 2.06], [8.66, 12.46, 13.54], [12.99, 7.69, 1.27], [8.32, 7.87, 6.59], [10.53, 5.41, 7.74], [5.96, 14.24, 1.13], [6.42, 5.54, 12.0], [4.83, 2.74, 14.42], [9.36, 7.65, 10.69], [12.32, 6.48, 4.7]], "Te": [[0.95, 8.07, 10.0], [9.64, 0.81, 5.76], [11.58, 13.04, 8.86], [12.72, 7.66, 9.98], [6.53, 4.09, 1.2], [12.77, 7.89, 12.78], [4.31, 3.95, 12.09], [9.25, 4.28, 5.86]]}}, "density": {"method": "The volume that VASP's r²SCAN+rVV10 gave after the learned potential's quench.", "known_error": "It was about 4% under the measured density in 32 chalcogenide glasses and films.", "g_per_cm3": 5.01}, "thermal_conductivity": {"method": "Calculated by the harmonic theory of Allen and Feldman, in r²SCAN+rVV10 without spin, by our plane-wave PAW DFT code. That relaxed the cell's atoms again at its volume, to 0.003 eV/Å, and found its force constants by perturbation theory, at 300 eV and Γ. They were interpolated to 4×4×4 wavevectors, with the long-ranged forces of the Born charges. A mode's diffusivity sums its couplings to the others by the heat flux, and we gave that sum's delta function a Gaussian's standard deviation of 0.35 meV, which is four spacings of the lower half of the modes. The modes have Bose–Einstein statistics, and the structure is frozen at every temperature. Anharmonicity, the long free paths of sound waves, any electrons' heat and a film's interfaces are left out.", "known_error": "It usually reads low, and it failed its check on changes. For about 35 chalcogenide glasses and films at room temperature, it gave a median of about 0.75 of the measured value, and 0.6 to 1.15 for eight in ten. Most bulk selenides read about 0.7, as did Ge₂Sb₂Te₅, the best-measured film, while one laboratory's films and two Te-rich glasses mostly read high. It followed the changes among bulk Ge–Ga–Se glasses, but among like tellurides it did worse than assuming none. Other temperatures are unchecked, and many such glasses soften or crystallise below 600 K.", "at_300_k_w_per_m_k": 0.152, "along_x_y_and_z_at_300_k_w_per_m_k": [0.138, 0.132, 0.186], "by_temperature_w_per_m_k": {"100 K": 0.136, "150 K": 0.145, "200 K": 0.149, "250 K": 0.151, "300 K": 0.152, "400 K": 0.153, "500 K": 0.154, "600 K": 0.154}}, "dielectric_response": {"method": "Perturbation theory in r²SCAN+rVV10 by our DFT code, on one shifted k-point, with the ions' part from the harmonic modes at Γ. One soft mode can dominate that part in a cell.", "known_error": "These weren't checked against measurements, and defect levels in a quenched cell's gap can inflate them. In 99 chalcogenide cells the electronic constant was a median 6% above that of a method in VASP, and the static one 9%.", "electronic_dielectric_constant": 10.0, "static_dielectric_constant": 22.0, "mean_born_charges_e": {"Ge": 2.58, "Sb": 3.21, "Se": -1.93, "Te": 0.48}}, "run_times": ["r²SCAN+rVV10 relaxation, perturbation theory with a field and Allen–Feldman sums in our DFT code (98 atoms): 1,050 s on 16 vCPUs (AMD EPYC)."]}